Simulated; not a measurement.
{"formula": "Cs2Ag2MnCl6", "space_group": "C2/m", "property": "band gap", "method": {"name": "HSE06, without phonons or spin–orbit coupling", "program": "dft", "known_error": "We have no test on such magnets, and in our tests on 44 magnetic insulators of 3d metals HSE06 missed the measured gap by 0.7 eV on average."}, "notes": ["Whether the gap is direct is judged in the zone of the magnetic cell, which is twice as large as the crystal's primitive cell and folds its bands.", "Excitations within a partly filled d shell can absorb light far below this gap.", "The remaining notes are on the crystal's structure and ground state.", "r²SCAN+U+rVV10 can choose the wrong magnetic order, or give one to a crystal that really has none."], "structure": {"cell": {"a": 13.824, "b": 7.253, "c": 7.233, "beta": 120.36}, "sites": [["Cs", "4i", 0.2415, 0, 0.7042], ["Ag", "4i", 0.4141, 0, 0.2847], ["Mn", "2a", 0, 0, 0], ["Cl", "4i", 0.2146, 0, 0.167], ["Cl", "8j", 0.0318, 0.2404, 0.2762]], "relaxed_in": "r²SCAN+U+rVV10 (U = 1.7 eV on Mn)", "starting_structure": "a calculated one from the Alexandria database"}, "values": {"band_gap_eV": 3.56, "gap_type": "direct", "least_direct_gap_eV": 3.56, "sizes_of_the_largest_moments_within_atomic_spheres_μB": {"Mn": 4.48}}, "ground_state": {"method": "r²SCAN+U+rVV10", "program": "dft", "energy_above_hull_meV_per_atom": 57, "band_gap_eV": 2.72, "magnetic_order": "antiferromagnetic"}, "run_times": {"this_property": ["HSE06 single point with band energies (22 atoms, 12 k-points, bands at 7 k-points, spin-polarised): 82 s on 32 vCPUs (Intel Xeon)."]}}